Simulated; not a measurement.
{"formula": "MgTi6Pd12", "space_group": "R-3", "property": "relaxed structure and formation energy", "method": {"name": "r²SCAN", "program": "dft", "known_error": "On alloys and other crystals with few anions or none in our tests, it missed measured formation enthalpies by 0.05 eV per atom and volumes by 1.5% on average. Its competing phases and elements may have used any of our builds. Put on one zero, their energies agreed within 0.13 meV per atom in nine of ten, but about one magnetic run in fifty ended in another state."}, "notes": ["A learned potential took the relaxation's first steps, and DFT finished it. No distortion of lower symmetry was looked for, except any that an order of spins or orbitals brings, so the crystal may be unstable against one.", "The hull is built from a list of measured and predicted phases of these elements, in the same method. Most of those were relaxed by a learned potential and then loosely by DFT, which in a few left the potential's cell as it was.", "In our tests the cohesive energies of 22 transition metals missed by 0.4 eV per atom on average, and a compound carries its elements' errors in proportion.", "The states at the Fermi level are averaged over about 0.1 eV.", "A label such as Pd1 counts that element's sites, in the structure's order.", "The formation energy is relative to hcp Mg, ω-Ti (lower in r²SCAN than its usual form) and fcc Pd (ferromagnetic in r²SCAN, unlike the real metal; the moments lower that metal by about 10 meV per Pd atom).", "Our list of phases has no other structure of this formula, so none was compared."], "caution": "Some of these results are doubtful; see the notes after them.", "structure": {"cell": {"a": 12.175, "c": 6.783}, "sites": [["Mg", "3a", 0, 0, 0], ["Ti", "18f", 0.0213, 0.2634, 0.3453], ["Pd", "18f", 0.0077, 0.1389, 0.6647], ["Pd", "18f", 0.0647, 0.5591, 0.6719]], "relaxed_in": "r²SCAN", "before_relaxation": {"source": "a calculated one from the Alexandria database", "space_group": "R-3", "cell": {"a": 12.229, "c": 6.859}, "sites": [["Mg", "3a", 0, 0, 0], ["Ti", "18f", 0.0218, 0.2635, 0.3468], ["Pd", "18f", 0.007, 0.1389, 0.6643], ["Pd", "18f", 0.0639, 0.5604, 0.6718]]}}, "values": {"formation_energy_eV_per_atom": -0.565, "energy_above_hull_meV_per_atom": 83, "cohesive_energy_eV_per_atom": 4.72, "band_gap_eV": 0.0, "states_at_fermi_level_per_eV_per_atom": 0.71, "unenhanced_sommerfeld_coefficient_mJ_per_K2_per_mol_of_atoms": 1.66, "density_g_per_cm3": 9.09, "volume_Å3_per_atom": 15.28, "magnetic_order": "antiferromagnetic", "kind_of_order_is_decided_in_this_method": false, "net_moment_μB_per_formula_unit": 0.0, "dimensions_of_bonding": 3, "is_polar": false, "nearest_neighbours_Å": {"Ti–Pd": 2.6, "Mg–Pd": 2.81}, "neighbours": {"Mg": "12 Pd (6 at 2.81 and 6 at 2.85 Å) [cuboctahedron]", "Ti": "9 Pd at 2.60 to 2.91 Å and 3 Ti (2 at 2.86 and 1 at 3.07 Å) [cuboctahedron]", "Pd1": "4 Ti at 2.60 to 2.91 Å, 7 Pd at 2.73 to 2.89 Å and 1 Mg at 2.81 Å [cuboctahedron]", "Pd2": "5 Ti at 2.64 to 2.85 Å, 6 Pd at 2.73 to 2.89 Å and 1 Mg at 2.85 Å [cuboctahedron]"}, "shortest_distances_of_other_pairs_Å": {"Mg–Ti": 3.87}, "lowest_mixture_of_other_formulas": [{"formula": "TiPd2", "space_group": "Immm", "share_of_atoms": 0.474, "formation_energy_eV_per_atom": -0.649, "structure_is_from": "the Materials Project"}, {"formula": "Ti3Pd5", "space_group": "P4/mmm", "share_of_atoms": 0.421, "formation_energy_eV_per_atom": -0.63, "structure_is_from": "the Materials Project"}, {"formula": "MgPd", "space_group": "Pm-3m", "share_of_atoms": 0.105, "formation_energy_eV_per_atom": -0.717, "structure_is_from": "the Materials Project"}], "energy_above_that_mixture_meV_per_atom": 83}, "notes_on_the_results": {"notes": ["The magnetic order is undecided, since the lowest states are too close to rank with confidence. DFT often gives a metal weak moments that the real one lacks, so this one's may not be real."]}, "run_times": {"relaxation_and_ground_state": ["The learned potential PET-MAD, first guess at the structure, which DFT may not use (19 atoms): 19 s on 4 vCPUs (AMD EPYC).", "r²SCAN single point, 2 runs (19 atoms): 27 s (32 k-points, spin-polarised) and 59 s (108 k-points, light settings) on 4 vCPUs (Intel Xeon).", "r²SCAN single point, 15 runs: from 17 s (19 atoms, 160 k-points, spin-polarised, light settings) to 3.1 min (38 atoms, 80 k-points, spin-polarised, light settings) on 16 vCPUs (Intel Xeon), summing to 16 min.", "r²SCAN relaxation, 2 runs (19 atoms, 135 k-points, 5 steps): 17 s and 43 s (spin-polarised) on 16 vCPUs (Intel Xeon).", "r²SCAN single point, 2 runs (38 atoms, 54 k-points, spin-polarised, light settings): 78 to 85 s each on 16 vCPUs (Intel Xeon).", "r²SCAN single point with band energies (19 atoms, 320 k-points, bands at 154 k-points, spin-polarised): 3.8 min on 16 vCPUs (Intel Xeon).", "Together these used 6.4 vCPU-hours."]}}